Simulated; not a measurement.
{"step": "Si3H8* → SiH3SiHSiH3* + H*", "face": "Mo₅Si₃(110)", "about": "Part of a network of reactions for the thermal atomic layer deposition of Mo5Si3 on itself. The slab was cut from the crystal at rev-vdW-DF2's lattice (a = 9.661, c = 4.905 Å), and is 6.8 Å thick, with its lowest 39% of atoms held and Si outermost. In rev-vdW-DF2 it had the lowest surface energy of 18 endings of 3 low-index faces that aren't polar, each in its smallest cell, at chemical potentials midway between those of the film's equilibria with its two neighbouring solids. In rev-vdW-DF2's tests of this slab with Cl, CO and an adatom, a finer k-mesh than the energies' moved an energy of adsorption by up to 0.01 eV (0.7%), a wider cell (where the site was the same) by 0.010 eV (0.5%), and more held layers by 0.11 eV (5.8%), where the percentages are of those energies' mean size.", "method": "Plane-wave PAW DFT in our DFT code. rev-vdW-DF2 made the structures and vibrations, from starts that learned potentials proposed, and r²SCAN+rVV10, optB88-vdW and RPBE are single points on those structures. optB88-vdW is close kin to rev-vdW-DF2, so their agreement shows little, and RPBE has no dispersion, so it binds large fragments too weakly. A star marks what is adsorbed. Each fragment is alone in its cell on a clean face, where a film that grows is crowded and rough. Energies are electronic, with no zero-point energy unless they say so. The slab is Mo30Si24, with its lowest 21 atoms held, in a cell of 1.01 nm² by 25 Å, with a dipole correction. Its k-mesh is 2×2 shifted for structures and 3×3 for energies, which are extrapolated from a Gaussian smearing of 0.2 eV. Each energy had a search for lower electronic states. rev-vdW-DF2's also tested for a magnet, and the other methods have spin only where it found one. Wavenumbers are with the slab held still, so by the reduced mass the stretch of a bond to one of its atoms is too low, by up to about half where that atom is much the lighter. Reactants and products are each at their lowest found, and apart, from runs that aren't among those timed here. For a metal complex that any cycle doses, a whole silane, H2, O2, O3 and N2O, that is only among the forms in which it lands from the gas. Free molecules and solids were relaxed in rev-vdW-DF2 too, in cells and meshes of their own, and each method has one cutoff for them and the slab. Atoms count as bonded within 1.22 times the sum of their covalent radii plus 0.1 Å, and hollows of different stacking aren't told apart.", "search": "The learned potential PET-MAD began 18 scans and 40 guesses with the bonds half made, and refined the lowest, which it also tried at 24 other places. Another learned potential climbed from 32 copies of the lowest tops. DFT tried 3 of the lowest paths, and a lower one may exist. Moves between sites and conformers are taken to be faster than the step. One calculator jumped between all these structures, which is the likely cause of any warning on its trajectory's energy.", "known_errors": ["Against 15 barriers of small molecules on Ru, Rh, Ir and NiAl, derived from measurements (three are those of functionals that match molecular beams, one of them RPBE), the mean absolute error was 0.41 eV (46% of the mean size) in rev-vdW-DF2, 0.50 (55%) in r²SCAN+rVV10, 0.35 (39%) in optB88-vdW and 0.16 (18%) in RPBE. On average rev-vdW-DF2 put the 7 from the gas 0.56 eV (77%) too low, the 5 splittings on the surface 0.29 eV (31%) too low and the 3 recombinations 0.28 eV (22%) too high. In rev-vdW-DF2, 29 differences between them of over 0.2 eV (0.87 on average) were 58% off, and 86% had the right sign. So rev-vdW-DF2 missed our pass mark (0.2 eV and 25%, with differences under 50% off and 85% right in sign). RPBE met it. Trends between faces are barely tested. No measured case had a halogen, a precursor or a large ligand, or was on Mo or a silicide.", "A random 162 steps were searched again on PET-MAD alone, about three times as hard and from another seed. In rev-vdW-DF2 its top was over 0.1 eV lower (about 14% of a typical barrier) in 24, and that much higher in 11. Only 10 of the lower ones were converged saddles that lead to the products, and those were at most 0.5 eV lower.", "As a test of the program alone, VASP made r²SCAN+rVV10 single points on the same structures for 1099 steps of smaller fragments without spin. Its barriers differed from our DFT code's by a mean 0.004 eV (0.6% of their mean size), and by at most 0.03."], "outcome": "The top is a saddle that was converged on DFT's forces, with a negative curvature along its mode. DFT relaxations from its two sides gave the structures before and after it. Those could stop at 0.05 eV/Å, so either may be a shelf and no true minimum.", "top_above_the_free_molecule_eV": {"r²SCAN+rVV10": -1.19, "optB88-vdW": -0.77, "RPBE": 0.37, "signs": "differ, but only by RPBE's"}, "rates": {"about": "By transition-state theory, at kT/h over the highest in free energy of the top and the two sides, with no tunnelling, diffusion or count of equivalent paths. Where two fragments meet, a constant is per site, and is to be multiplied by both coverages. The adsorbate's atoms vibrate harmonically on a rigid slab, with imaginary modes and those under 50 cm⁻¹ raised to that, which understates the entropy of what is loosely bound.", "°C": [200, 300, 400], "backward": {"rev-vdW-DF2_zero_point_change_to_the_top_eV": -0.02, "rev-vdW-DF2_prefactor_over_the_top_at_300_°C_per_s": "1.7e+12", "log10_rate_constant_per_s": {"rev-vdW-DF2": [-0.5, 1.7, 3.3], "r²SCAN+rVV10": [-1.2, 1.2, 2.9], "optB88-vdW": [-1.0, 1.3, 3.0], "RPBE": [-2.9, -0.3, 1.6], "range": [2.4, 2.0, 1.7], "range_without_RPBE": [0.7, 0.5, 0.4]}}}, "in_rev-vdW-DF2": {"apart": {"H*": "H to 2 Mo", "SiH3SiHSiH3*": "Si to 2 Mo and 1 Si (×2); H to 1 Mo (×3)"}, "along_the_path": {"before": {"eV_against_the_top_on_the_structures_mesh": -0.19, "parting_Si5–H7_Å": 1.87, "bonded": "Si to 1 Mo; H to 1 Mo (×4); Si to 1 Mo and 1 Si; Si to 2 Mo and 1 Si"}, "top": {"eV_against_the_top_on_the_structures_mesh": 0.0, "parting_Si5–H7_Å": 2.96, "bonded": "Si to 1 Mo; H to 1 Mo (×3); Si to 1 Mo and 1 Si; H to 1 Si; Si to 2 Mo and 1 Si"}, "after": {"eV_against_the_top_on_the_structures_mesh": -0.54, "parting_Si5–H7_Å": 3.75, "bonded": "Si to 1 Mo; H to 1 Mo (×3); Si to 1 Mo and 1 Si; H to 1 Si; Si to 2 Mo and 1 Si"}}, "at_the_top": {"bonds_to_the_slab_Å": {"Si1–Mo(s)": [2.88], "H3–Mo(s)": [1.84], "Si5–Si(s)": [2.61], "Si5–Mo(s)": [2.62], "H7–Si(s)": [1.56], "Si8–Mo(s)": [2.5, 2.71], "Si8–Si(s)": [2.65], "H9–Mo(s)": [1.85], "H10–Mo(s)": [1.74]}, "own_bonds_Å": {"Si1–H2": 1.5, "Si1–H3": 1.6, "Si1–H4": 1.5, "Si1–Si5": 2.3, "Si5–H6": 1.52, "Si5–Si8": 2.47, "Si8–H9": 1.63, "Si8–H10": 1.88, "Si8–H11": 1.51}, "bader_charge_e": -1.09, "bader_charges_e": {"Si1": 1.62, "Si5": 0.67, "Si8": 1.17}, "work_function_eV": {"clean": 4.92, "with_it": 4.6}, "d_band_centre_of_the_bonded_atoms_when_clean_eV": -0.32, "largest_move_of_a_slab_atom_Å": 0.27, "wavenumbers_cm-1": "566i 87 112 133 143 165 202 287 333 404 436 446 469 495 527 552 578 617 634 645 664 729 897 1191 1375 1470 1650 1721 1746 1957 2054 2092 2111"}}, "notes": ["Si3H8* has no energy, as it relaxed to SiH2SiH2SiH2* + 2 H*."], "doubts": ["Some of these results are doubtful; see the notes after them."], "notes_on_the_results": {"doubts": ["On PET-MAD the molecule broke as it landed in 86 of 112 tries, so it probably also has a faster way to split than this one."]}, "run_times": ["a search for a fragment's poses with the learned potential PET-MAD (65 atoms): 740 s on 16 vCPUs (Intel Xeon).", "a search for a step's saddles with the learned potential PET-MAD (65 atoms): 904 s on 16 vCPUs (AMD EPYC).", "rev-vdW-DF2 search for a saddle and its ends in our DFT code, with the learned potential PET-MAD choosing the steps, 3 runs (65 atoms): 108 to 1,059 s each on 16 vCPUs (AMD EPYC, Intel Xeon).", "rev-vdW-DF2 relaxation of a slab in our DFT code (54 atoms): 20 s on 16 vCPUs (AMD EPYC).", "rev-vdW-DF2 single point on a slab in our DFT code, with a search for lower electronic states, 3 runs (54 to 65 atoms): 17 to 401 s each on 16 vCPUs (AMD EPYC, Intel Xeon).", "r²SCAN+rVV10 single point on a slab in our DFT code, with a search for lower electronic states, 2 runs (54 to 65 atoms): 51 to 119 s each on 16 vCPUs (AMD EPYC).", "optB88-vdW single point on a slab in our DFT code, with a search for lower electronic states, 2 runs (54 to 65 atoms): 41 to 61 s each on 16 vCPUs (Intel Xeon).", "RPBE single point on a slab in our DFT code, with a search for lower electronic states, 2 runs (54 to 65 atoms): 41 to 46 s each on 16 vCPUs (Intel Xeon).", "searches for saddles and their ends with a learned potential, and not DFT (65 atoms): 27 s on one shared H100.", "rev-vdW-DF2 relaxation of a held top in our DFT code, with the learned potential PET-MAD choosing the steps (65 atoms): 98 s on 16 vCPUs (Intel Xeon).", "rev-vdW-DF2 force constants of an adsorbate by finite differences in our DFT code, 2 runs (65 atoms): 211 to 640 s each on 16 vCPUs (AMD EPYC, Intel Xeon)."]}